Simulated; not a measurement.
{"series": "one dangling bond's passivants (at H172, a dangling bond on N, backed by two Si) in a stack of Si₂N₂O on Si(001), by the passivant", "what_changes": "the passivant", "about": "These values are gathered from the members' own records, and the series may have further members that aren't given here. A pair of members is compared in the methods that have both. The methods disagree on it if two put it in opposite orders, each by more than any stated margin, and it's otherwise too close to tell if one is within that margin. Signs are counted likewise. A percentage is null where the mean size is within the margin. Agreement between methods doesn't show that they're right.", "quantities": [{"quantity": "the binding energy against the free atoms or radicals, in eV, with the Fermi level at mid-gap in Si", "methods_and_checks": ["Plane-wave PAW DFT, with waves that fade out about a cutoff of 510 eV and end at 561, the one k-point (¼, ¼, ¼) and 0.01 eV of Gaussian smearing. The meta-GGA r²SCAN and the screened hybrid HSE06 each relaxed all the atoms, at a fixed lattice. The learned potential PET-MAD proposed the forms. Each defect is in its lowest held charge, and a group such as OH is whole unless a note says otherwise. A layer's band edges are calculated apart, in the same functional on a k-mesh, and lined up by the potential at its inner atoms. They are the bulk material's, and lack a thin layer's confinement, though a monolayer's are those of the lone sheet. A crystal's have r²SCAN's shift from spin–orbit coupling, which nothing else has, and a glass's lie in the tails of its bands. Against 10 measured activation energies of H₂'s reaction with dangling bonds and of the H's loss, with zero-point terms, HSE06 was 0.35 eV off on average (16% of their size). That missed our marks, but beat predicting no change between like cases. The others' mean misses were: HISS 0.36 eV (17%), r²SCAN 0.39 eV (18%). At the Si and Ge of a channel, its barriers counted from H₂ in the gas were on average 0.33 eV too low (21%), and its energies to free an H atom 0.48 eV too high (18%). Some of the measured barriers count from H₂ dissolved in the oxide, which could move that first error by 0.1 eV (6%) either way. Those are all in Si, SiGe, SiC or SiO₂, and no other material's, passivant's or step's energy was checked. r²SCAN's anharmonic X–H stretches were on average 2.6% from 12 measured ones, some of them on free surfaces. That failed our check, as it did no better between like cases than predicting no change. Against 10 measured levels of dangling bonds at Si and SiC under SiO₂, HSE06 was 0.58 eV off on average (28% of the gap). That failed our check, as it did no better between like cases than predicting no change. On Si its +1/0 levels were on average 0.31 eV too low (28%), and its 0/−1 levels 0.13 eV too high (12%). On SiC those of a C adatom over a second-layer C, which may not be the measured centre, were 2.01 eV too high (62%). Against 46 measured levels of main-group defects in bulk crystals, placed in the middle of such stacks' channels, HSE06 gave a value for 43, and was 0.13 eV off on average (7% of the gap). That missed our marks, but beat predicting no change between like cases. Against 24 measured levels of transition metals placed likewise, HSE06 was 0.18 eV off on average (13% of the gap). That passed our check. Against 9 measured levels in insulators, which are less surely assigned, HSE06 gave a value for 7, and was 0.54 eV off on average (8% of the insulator's calculated gap), mostly too low. That missed our marks, but beat predicting no change between like cases. Against 36 measured valence offsets at insulators, HSE06 was 0.73 eV off on average (36% of their size), mostly too low. That missed our marks, but beat predicting no change between like cases. HSE06's isotropic hyperfine couplings were a median of 22% from 9 measured ones. That missed our marks, but beat predicting no change between like cases."], "members": [{"member": "F", "note": "At mid-gap HSE06 has the charge −1 when bare, and 0 with the passivant. The stack was built round an H atom at this site, so a larger passivant may have less room than one that was there as the insulator grew.", "HSE06": 2.28, "HISS": 2.37, "r²SCAN": 2.26}, {"member": "H", "note": "At mid-gap HSE06 has the charge −1 when bare, and 0 with the passivant.", "HSE06": 4.46, "HISS": 4.67, "r²SCAN": 4.32}], "agreement": {"margin": 0.05, "all methods": {"on_each_member's_sign": {"agree": 2, "disagree": 0}, "on_each_pair's_order": {"agree": 1, "disagree": 0}}, "HISS against HSE06": {"on_each_member's_sign": {"agree": 2, "disagree": 0}, "on_each_pair's_order": {"agree": 1, "disagree": 0}, "mean_difference": 0.15, "mean_absolute_difference_as_percent_of_the_mean_size": 4.5, "mean_absolute_difference_in_changes_between_members_as_percent_of_their_mean_size": 5.5}, "r²SCAN against HSE06": {"on_each_member's_sign": {"agree": 2, "disagree": 0}, "on_each_pair's_order": {"agree": 1, "disagree": 0}, "mean_difference": -0.08, "mean_absolute_difference_as_percent_of_the_mean_size": 2.4, "mean_absolute_difference_in_changes_between_members_as_percent_of_their_mean_size": 5.5}}}, {"quantity": "the energy that passivation takes up, in eV, with atoms exchanged with their elements and the Fermi level at mid-gap in Si", "methods_and_checks": ["Plane-wave PAW DFT, with waves that fade out about a cutoff of 510 eV and end at 561, the one k-point (¼, ¼, ¼) and 0.01 eV of Gaussian smearing. The meta-GGA r²SCAN and the screened hybrid HSE06 each relaxed all the atoms, at a fixed lattice. The learned potential PET-MAD proposed the forms. Each defect is in its lowest held charge, and a group such as OH is whole unless a note says otherwise. A layer's band edges are calculated apart, in the same functional on a k-mesh, and lined up by the potential at its inner atoms. They are the bulk material's, and lack a thin layer's confinement, though a monolayer's are those of the lone sheet. A crystal's have r²SCAN's shift from spin–orbit coupling, which nothing else has, and a glass's lie in the tails of its bands. Against 10 measured activation energies of H₂'s reaction with dangling bonds and of the H's loss, with zero-point terms, HSE06 was 0.35 eV off on average (16% of their size). That missed our marks, but beat predicting no change between like cases. The others' mean misses were: HISS 0.36 eV (17%), r²SCAN 0.39 eV (18%). At the Si and Ge of a channel, its barriers counted from H₂ in the gas were on average 0.33 eV too low (21%), and its energies to free an H atom 0.48 eV too high (18%). Some of the measured barriers count from H₂ dissolved in the oxide, which could move that first error by 0.1 eV (6%) either way. Those are all in Si, SiGe, SiC or SiO₂, and no other material's, passivant's or step's energy was checked. r²SCAN's anharmonic X–H stretches were on average 2.6% from 12 measured ones, some of them on free surfaces. That failed our check, as it did no better between like cases than predicting no change. Against 10 measured levels of dangling bonds at Si and SiC under SiO₂, HSE06 was 0.58 eV off on average (28% of the gap). That failed our check, as it did no better between like cases than predicting no change. On Si its +1/0 levels were on average 0.31 eV too low (28%), and its 0/−1 levels 0.13 eV too high (12%). On SiC those of a C adatom over a second-layer C, which may not be the measured centre, were 2.01 eV too high (62%). Against 46 measured levels of main-group defects in bulk crystals, placed in the middle of such stacks' channels, HSE06 gave a value for 43, and was 0.13 eV off on average (7% of the gap). That missed our marks, but beat predicting no change between like cases. Against 24 measured levels of transition metals placed likewise, HSE06 was 0.18 eV off on average (13% of the gap). That passed our check. Against 9 measured levels in insulators, which are less surely assigned, HSE06 gave a value for 7, and was 0.54 eV off on average (8% of the insulator's calculated gap), mostly too low. That missed our marks, but beat predicting no change between like cases. Against 36 measured valence offsets at insulators, HSE06 was 0.73 eV off on average (36% of their size), mostly too low. That missed our marks, but beat predicting no change between like cases. HSE06's isotropic hyperfine couplings were a median of 22% from 9 measured ones. That missed our marks, but beat predicting no change between like cases."], "members": [{"member": "F", "note": "At mid-gap HSE06 has the charge −1 when bare, and 0 with the passivant. The stack was built round an H atom at this site, so a larger passivant may have less room than one that was there as the insulator grew.", "HSE06": -1.51, "HISS": -1.72, "r²SCAN": -1.4}, {"member": "H", "note": "At mid-gap HSE06 has the charge −1 when bare, and 0 with the passivant.", "HSE06": -2.19, "HISS": -2.41, "r²SCAN": -1.98}, {"member": "O in place of the N", "note": "At mid-gap HSE06 has the charge −1 when bare, and 0 with the passivant.", "HSE06": -4.59, "HISS": -4.84, "r²SCAN": -4.41}, {"member": "S in place of the N", "note": "At mid-gap HSE06 has the charge −1 when bare, and 0 with the passivant.", "HSE06": -1.02, "HISS": -1.14, "r²SCAN": -0.77}], "agreement": {"margin": 0.05, "all methods": {"on_each_member's_sign": {"agree": 4, "disagree": 0}, "on_each_pair's_order": {"agree": 6, "disagree": 0}}, "HISS against HSE06": {"on_each_member's_sign": {"agree": 4, "disagree": 0}, "on_each_pair's_order": {"agree": 6, "disagree": 0}, "mean_difference": -0.2, "mean_absolute_difference_as_percent_of_the_mean_size": 8.6, "mean_absolute_difference_in_changes_between_members_as_percent_of_their_mean_size": 3.5}, "r²SCAN against HSE06": {"on_each_member's_sign": {"agree": 4, "disagree": 0}, "on_each_pair's_order": {"agree": 6, "disagree": 0}, "mean_difference": 0.187, "mean_absolute_difference_as_percent_of_the_mean_size": 8.1, "mean_absolute_difference_in_changes_between_members_as_percent_of_their_mean_size": 4.0}}}]}